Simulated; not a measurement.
{"formula": "La2AgSbS5", "space_group": "Cmc2_1", "property": "effective masses", "method": {"name": "r²SCAN without spin–orbit coupling or phonons, as the bare bands' conductivity masses, averaged over each edge's carriers at 300 K", "program": "The DFT code and BoltzTraP2 26.3.1", "known_error": "In our tests against HSE06 with spin–orbit coupling, r²SCAN's mean masses were 8% off for the electrons of 12 semiconductors and 13% off for the holes of nine, which were mostly too light."}, "notes": ["A carrier's mass is the harmonic mean over directions.", "The distance to the next band is the least at one k-point, among the states within 0.1 eV of the edge.", "Spin–orbit coupling on its heavy atoms can change the masses markedly.", "Coordinates of k are in the reciprocal axes of the conventional cell.", "The remaining notes are on the crystal's structure and ground state.", "r²SCAN puts Cu's and Ag's filled d levels too high, so such a compound's gap is typically 0.6 to 1.1 eV too narrow, and can close."], "values": {"electron_mass_mₑ": 0.53, "electron_masses_by_direction_mₑ": {"along c": 0.41, "along b": 0.53, "along a": 0.76}, "electron_density_of_states_mass_mₑ": 0.79, "effective_density_of_conduction_states_at_300_K_per_cm3": 1.8e+19, "conduction_bottom_at": "near k = (0.44, 0, 0)", "distance_to_the_next_conduction_band_eV": 0.6, "hole_mass_mₑ": 0.81, "hole_masses_by_direction_mₑ": {"along b": 0.63, "along c": 0.79, "along a": 1.1}, "hole_density_of_states_mass_mₑ": 1.3, "effective_density_of_valence_states_at_300_K_per_cm3": 3.7e+19, "valence_top_at": "near k = (0.36, 1, 0)", "distance_to_the_next_valence_band_eV": 0.52}, "structure": {"cell": {"a": 4.101, "b": 17.599, "c": 11.69}, "sites": [["Ag", "4a", 0, 0.2243, 0], ["La", "4a", 0, 0.1148, 0.3344], ["La", "4a", 0, 0.1342, 0.7137], ["Sb", "4a", 0, 0.4143, 0.5187], ["S", "4a", 0, 0.021, 0.1103], ["S", "4a", 0, 0.289, 0.36], ["S", "4a", 0, 0.3111, 0.693], ["S", "4a", 0, 0.3646, 0.031], ["S", "4a", 0, 0.4837, 0.3191]], "relaxed_in": "r²SCAN", "starting_structure": "a calculated one from the Alexandria database"}, "ground_state": {"method": "r²SCAN", "program": "dft", "energy_above_hull_meV_per_atom": 95, "magnetic_order": "none"}, "run_times": {"this_property": ["r²SCAN single point with band energies, 6 runs (18 atoms, 81 k-points): from 16 s (bands at 28 k-points) to 65 s (bands at 320 k-points) on 16 vCPUs (AMD EPYC), summing to 4.4 min.", "r²SCAN single point with band energies (18 atoms, 81 k-points, bands at 2 k-points): 20 s on 4 vCPUs (AMD EPYC).", "BoltzTraP2, band interpolation and Boltzmann transport (18 atoms, 4 bands, 540 irreducible k-points): 10 s on 4 vCPUs (AMD EPYC).", "Together these used 72 vCPU-minutes."]}}